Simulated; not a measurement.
{"formula": "BaSnTeO6", "space_group": "P312", "property": "orbital make-up of the electronic states", "method": {"name": "r²SCAN, with Löwdin's projections of the states", "program": "our DFT code", "known_error": "In our tests on 61 crystals, our DFT code and VASP agreed within 0.05 eV on a centre and 1 point on a share nine times in ten, but another choice of orbitals often changes a share by 10 to 60% of itself, and typically moves a centre by 0.1 eV, or by 0.3 for an early metal's d and 0.7 for a metal's p."}, "notes": ["Our DFT code projects the states on free atoms' orbitals, made orthogonal by Löwdin's method, and our own script averages over energy, so counts and shares are approximate.", "A shell's centre is the mean energy of the middle 80% of its filled states, over all its element's atoms, and its marks are the means around their 10% and 90% points. Its count includes its share of the bonds, so a formally empty shell has one too.", "What a shell has below the lowest energy that is counted, as in the 2s bands of N, O and F, is left out, so its count can be short.", "Energies are from the valence-band top, and states are counted down to −12 eV, or −17 for Ba 5p, Sn 5s and Te 5s. A shell may have gaps between its marks, so its centre is a mean and needn't be a level. Weight in a distant band can pull a mark far out, and the centre too.", "The shares of the highest filled and the lowest empty state are means over any states that are degenerate with them. Those within 0.3 eV can differ, since a flatter band nearby can outweigh that state.", "The empty d shell of Ba is projected on for the shares, and not for the counts.", "The d shell of Ba is wide enough to take in part of the neighbours' states, so its weight in the filled states can be too high.", "These states are calculated without spin–orbit coupling, which would split Ba 5p, Sn 5p and Te 5p.", "The remaining notes are on the crystal's structure and ground state.", "The gap in r²SCAN is typically 20 to 30% too narrow, by our tests."], "caution": "Some of these results are doubtful; see the notes after them.", "structure": {"cell": {"a": 5.352, "c": 5.778}, "sites": [["Ba", "1a", 0, 0, 0], ["Sn", "1d", "1/3", "2/3", 0.5], ["Te", "1f", "2/3", "1/3", 0.5], ["O", "6l", 0.3922, 0.0184, 0.6927]], "relaxed_in": "r²SCAN", "starting_structure": "a calculated one, made by putting other elements into a structure from the Materials Project or the Crystallography Open Database and relaxing it with the learned potential PET-OMat"}, "values": {"filled_shells": {"Ba 5p": {"electrons_per_atom": 5.9, "centre_eV": -9.73, "lower_mark_eV": -10.0, "upper_mark_eV": -8.5}, "Sn 5s": {"electrons_per_atom": 0.7, "centre_eV": -5.83, "lower_mark_eV": -8.9, "upper_mark_eV": -5.0}, "Sn 5p": {"electrons_per_atom": 0.9, "centre_eV": -3.32, "lower_mark_eV": -5.2, "upper_mark_eV": -1.7}, "Te 5s": {"electrons_per_atom": 0.7, "centre_eV": -8.83, "lower_mark_eV": -10.0, "upper_mark_eV": -7.9}, "Te 5p": {"electrons_per_atom": 1.3, "centre_eV": -4.58, "lower_mark_eV": -5.2, "upper_mark_eV": -3.7}, "O 2p": {"electrons_per_atom": 5.1, "centre_eV": -1.81, "lower_mark_eV": -5.2, "upper_mark_eV": -0.2}}, "shares_within_0.3_eV_of_the_valence_band_top_percent": {"O 2p": 96, "Ba 5d": 1, "the rest": 2}, "shares_within_0.3_eV_of_the_conduction_band_bottom_percent": {"O 2p": 29, "Te 5s": 17, "Sn 5s": 11, "Ba 5d": 1, "the rest": 43}, "shares_of_the_highest_filled_state_percent": {"O 2p": 97, "the rest": 3}, "shares_of_the_lowest_empty_state_percent": {"O 2p": 26, "Te 5s": 15, "Sn 5s": 10, "the rest": 48}}, "ground_state": {"method": "r²SCAN", "program": "our DFT code", "energy_above_hull_meV_per_atom": 0, "magnetic_order": "none"}, "notes_on_the_results": {"notes": ["The highest energy at which Ba 5p holds most of the states is −9.57 eV, and the next band begins 0.15 eV above that.", "The rest of the states lies in shells that aren't named, such as most elements' outer s, or in no orbital, as between the atoms. At the conduction-band bottom it is so large that the named shells are a poor description. Most metals' empty p shells aren't projected on, so their neighbours' counts and shares take in part of that weight."]}, "run_times": {"this_property": ["Our DFT code, r²SCAN single point with density of states, 2 runs (9 atoms, 180 k-points, 1,440-point k-mesh for the density of states): 15 s each on 16 vCPUs (AMD EPYC).", "Of these, the runs added for the analysis of the shells (methods run: r²SCAN) used 4.0 vCPU-minutes.", "Of these, the runs added for the analysis of the band edges (methods run: r²SCAN) used 4.0 vCPU-minutes.", "A calculation may also rest on runs that weren't added for it."]}}